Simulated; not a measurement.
{"formula": "MoS2", "space_group": "P6_3/mmc", "property": "large polarons", "method": {"name": "r²SCAN+rVV10, by Fröhlich's model and Feynman's solution of it, from the band masses, the Born charges and the vibrations at Γ, with the response to a field in r²SCAN", "program": "dft", "known_error": "In our tests on six simple semiconductors and halides, the electrons' coupling lay within 20% of the value that follows from measurements in five (listed by Devreese, arXiv:cond-mat/0004497) and was half of it in CuCl (whose measured phonon we took from memory), and holes, edges of d or f bands and compounds of Pb, Bi or Po weren't tested."}, "notes": ["Masses are in electron masses, at the polar phonons' energy from each band edge, and α is the Fröhlich coupling. The model leaves out short-range forces, which can trap a carrier whatever its α.", "Here k is in the reciprocal vectors of the cell that is given.", "The remaining notes are on the crystal's structure and ground state.", "A crystal with this formula and space group has been made, but this one began from another, predicted structure, and needn't have the same arrangement of atoms.", "The gap in r²SCAN+rVV10 is typically 20 to 30% too narrow, by our tests."], "caution": "Some of these results are doubtful; see the notes after them.", "values": {"electron_frohlich_coupling": null, "electron_polaron_binding_meV": null, "electron_polaron_mass_m_e": null, "hole_frohlich_coupling": null, "hole_polaron_binding_meV": null, "hole_polaron_mass_m_e": null, "mean_longitudinal_polar_phonon_meV": null}, "structure": {"cell": {"a": 3.171, "c": 13.567}, "sites": [["Mo", "2c", "1/3", "2/3", 0.25], ["S", "4e", 0, 0, 0.1353]], "relaxed_in": "r²SCAN+rVV10", "starting_structure": "a calculated one from the Alexandria database"}, "ground_state": {"method": "r²SCAN+rVV10", "program": "dft", "energy_above_hull_meV_per_atom": 24, "magnetic_order": "none"}, "notes_on_the_results": {"notes": ["A vibration at Γ is too near zero to tell whether the crystal would distort. It lies at 20i cm⁻¹, and its kinetic energy is 60% Mo and 40% S.", "ε∞ is 10.34. What follows is for the undistorted crystal, and leaves out any vibration that stays imaginary with the long wave's own field. By the others, 1/ε∞ − 1/ε₀, as a mean over directions, is 0.000676. The longitudinal polar modes that screen most lie at about 48 meV. Of all this, only ε∞ counts as a value.", "Electrons, at H: the conductivity mass is 0.70, and α uses ⟨√m⟩² = 0.98, over 2 bands. Summed over the polar modes, α is 0.01, and with a mean phonon of 49 meV the length √(ħ/2mω) is 8.8 Å. The polaron is bound by 0.55 meV, and its mass is 0.70. With the band's anisotropy, the coupling is taken to add to the polaron's mass as α = 0.02 would in a round band. By direction and band, the masses run from about 0.45 to 27 or more, so one mass stands for them only roughly. Another valley at a point near k = (0.17, 0.17, 0), 0.05 eV further from the gap, is left out. None of these numbers for the electrons counts as a value, since the crystal may distort.", "Holes, at Γ: the conductivity mass is 1.0, and α uses ⟨√m⟩² = 1.0. Summed over the polar modes, α is 0.01, and with a mean phonon of 49 meV the length √(ħ/2mω) is 8.8 Å. The polaron is bound by 0.55 meV, and its mass is 1.0. None of these numbers for the holes counts as a value, since the crystal may distort.", "With so narrow a calculated gap, ε∞ and a light band's mass can be far off, and the polarons' values with them.", "The remaining notes are on the crystal's structure and ground state.", "The crystal lies 24 meV per atom above another structure of this formula, a measured one (COD 1531960) in space group P6_3/mmc too but with its atoms arranged differently."]}, "run_times": {"this_property": ["r²SCAN+rVV10 finite-difference Γ-point phonons with their ground state (6 atoms, 162 k-points): 12 s on 16 vCPUs (AMD EPYC).", "r²SCAN DFPT permittivity and Born charges with their ground state (6 atoms, 162 k-points, further k-points of its own for the field's response): 18 s on 4 vCPUs (AMD EPYC).", "r²SCAN+rVV10 single point with band energies, 6 runs (6 atoms, 98 k-points): from 4 s (bands at 1 k-point) to 6 s (bands at 42 k-points) on 4 vCPUs (AMD EPYC), summing to 31 s.", "Together these used 6.5 vCPU-minutes."]}}